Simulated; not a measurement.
{"formula": "ZrRh2Au", "space_group": "P4/mmm", "property": "optical response and colour of a metal", "method": {"name": "r²SCAN", "program": "dft", "known_error": "In our tests on 21 metals, its reflectance near 633 nm missed the measured one by 4 percentage points in the median, but by 19 to 28 in copper, TiN and AuAl₂, and in an earlier test by 38 in VN."}, "notes": ["The spectrum is that of independent particles, without local fields or spin–orbit coupling. The free electrons' damping isn't calculated, but taken as 0.1 eV. The transitions between bands are smeared by 0.1 eV, and their lifetimes, which would smooth peaks and dips, are left out.", "A reflectance is a flat surface's at normal incidence, and the colour is that of its mirror reflection in daylight. They and ε are means over polarisations. The film is free-standing and has that mean ε, and the sunlight is AM1.5G. The sphere is far smaller than the wavelength, and a value for a range is a mean over photon energy.", "r²SCAN puts the filled d bands of Au too high, so any transitions from them begin too low, in a true metal by some tenths of an eV. These are the figures of the magnetic order that is given, and can change much with that order. The plasma energy and colour can be far off if the moments are false.", "The lowest plasmon is taken as the first energy at which ε₁ rises through zero with an ε₂ under 2, or under 5 if that zero is sharp. The strongest peak of energy loss can lie far higher. Over 8 eV ε₁ often grazes zero, so the plasmon can be many eV wide, and another zero could have counted. Its energy hasn't been tested against measurement."], "caution": "The crystal's structure or ground state is in some doubt; see the notes after the results.", "values": {"unscreened_plasma_energy_of_free_electrons_eV": 4.31, "least_unscreened_plasma_energy_over_polarisations_eV": 4.04, "polarisation_of_plasmon_and_onset": "none, as they are those of the mean ε", "lowest_plasmon_eV": 12.53, "interband_onset_eV": null, "reflectance_percent": {"450 nm": 60, "550 nm": 59, "633 nm": 57, "650 nm": 56}, "permittivity_at_633_nm": {"ε1": 24, "ε2": 32}, "interband_ε2": {"0.5 eV": 21, "0.75 eV": 27, "1 eV": 20, "1.25 eV": 17, "1.5 eV": 15, "2 eV": 33, "3 eV": 34, "5 eV": 8.3}, "colour_CIELAB": {"L*": 81, "a*": -2, "b*": -2, "C*": 3}, "sunlight_absorbed_by_an_opaque_piece_percent": 44, "daylight_through_a_10_nm_film_percent": 11, "width_of_hyperbolic_range_eV": 0.0, "absorption_of_a_small_sphere_in_water_um2_per_um3": {"400 to 700 nm": 6.6, "700 to 1350 nm": 3.8}, "mean_interband_ε2_from_800_to_2500_nm": 21}, "structure": {"cell": {"a": 4.094, "c": 3.814}, "sites": [["Zr", "1a", 0, 0, 0], ["Rh", "2e", 0, 0.5, 0.5], ["Au", "1c", 0.5, 0.5, 0]], "relaxed_in": "r²SCAN", "starting_structure": "a calculated one from the Alexandria database"}, "ground_state": {"method": "r²SCAN", "program": "dft", "energy_above_hull_meV_per_atom": 0, "magnetic_order": "ferromagnetic", "kind_of_order_is_decided_in_this_method": false}, "notes_on_the_results": {"notes": ["The free electrons' plasma energy is 4.31 eV (4.4 across c and 4.0 along c). The mean ε₁ first rises through zero at 0.88 eV, but with an ε₂ of 27 that is too damped to count as a plasmon. The lowest zero that is sharp, or has little loss, is the plasmon at 12.53 eV.", "Up to 8 eV, the mean ε₂ of the transitions between bands has a local peak of 39 at 2.4 eV. It is already over 1 at 0.3 eV, the lowest energy that is looked at, so no onset is given. A clear window, in which it stays under 1 just above the plasmon, is looked for only where the plasmon lies under 5 eV.", "Between 0.5 and 5 eV, a small sphere of it in water absorbs with its most prominent peak at 1.29 eV, where its cross-section for each volume is 4.7 μm² per μm³ and ε is 6.8 + 18i for the polarisation that absorbs most. By 5 eV that cross-section has risen further, to 51. The sphere's plasmon needs ε₁ near −3.5 and a small ε₂.", "From 0.73 eV to 0.99 eV, ε₁ is negative for one polarisation and positive for another, and that is the widest of several such stretches. But to count as hyperbolic it has to be larger in size than ε₂ in both, and no such range is 0.05 eV wide. Within that stretch it comes nearest at 0.78 eV, where ε is −5.4 + 34i across c and 3.5 + 23i along c.", "The remaining notes are on the crystal's structure and ground state.", "The magnetic order is undecided, since the lowest states are too close to rank with confidence. DFT often gives a metal weak moments that the real one lacks, so this one's may not be real."]}, "run_times": {"this_property": ["r²SCAN single point with independent-particle optics (4 atoms, 3,072 k-points, 35 empty bands, spin-polarised): 68 min on 4 vCPUs (AMD EPYC)."]}}